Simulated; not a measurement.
{"formula": "Pr3Au6Sn5", "space_group": "Pmmn", "property": "relaxed structure and formation energy", "method": {"name": "r²SCAN", "program": "our DFT code", "known_error": "On compounds of trivalent lanthanides with 4f in the core in our tests, it missed measured volumes by 1.5% and five formation enthalpies by 0.1 eV per atom on average. Its competing phases and elements may have used any of our builds. Put on one zero, their energies agreed within 0.13 meV per atom in nine of ten, but about one magnetic run in fifty ended in another state."}, "notes": ["A learned potential took the relaxation's first steps, and DFT finished it. No distortion of lower symmetry was looked for, except any that an order of spins or orbitals brings, so the crystal may be unstable against one.", "The values with spin–orbit coupling rest on a further run, with no atom moved. All the others leave it out. The coupling's change in the states at the Fermi level is from a coarse mesh of k-points, which in our tests left it up to 0.06 per eV per atom off.", "The hull is built from a list of measured and predicted phases of these elements, in the same method. Most of those were relaxed by a learned potential and then loosely by DFT, which in a few left the potential's cell as it was.", "The states at the Fermi level are averaged over about 0.1 eV.", "A label such as Pr1 counts that element's sites, in the structure's order.", "The formation energy is relative to double hcp Pr, fcc Au and grey Sn.", "Our list of phases has no other structure of this formula, so none was compared.", "Pr is calculated as trivalent, with its 4f electrons held in the core, so their moment and levels are left out. Its PAW file is pslibrary's, regenerated with an added f projector that was set by agreement with VASP.", "Holding 4f in the core leaves false steps in formation energy from one lanthanide to the next. The energy above the hull mostly cancels these steps. r²SCAN puts grey tin, the reference for Sn, about 0.1 eV per atom too far below white tin, the metal (against the real difference in Mehl et al., arXiv:2010.07168). So a metal's formation energy can be about 0.1 eV too high for each Sn atom, as our fit to measured intermetallics also finds, with a wide scatter. That changes its energy above the hull only where elemental Sn is a competing phase. A frozen 4f shell overstates the lanthanides' contraction.", "Its values with spin–orbit coupling are our DFT code's without it, plus the changes that VASP finds in r²SCAN, since our DFT code can't add it with our PAW files that hold 4f electrons in the core."], "structure": {"origin_choice": 2, "cell": {"a": 4.575, "b": 13.609, "c": 10.475}, "sites": [["Pr", "2a", 0.25, 0.25, 0.2441], ["Pr", "4e", 0.25, 0.5691, 0.2456], ["Au", "2b", 0.25, 0.75, 0.0358], ["Au", "2b", 0.25, 0.75, 0.4522], ["Au", "4e", 0.25, 0.1033, 0.979], ["Au", "4e", 0.25, 0.5831, 0.6217], ["Sn", "2a", 0.25, 0.25, 0.7825], ["Sn", "4e", 0.25, 0.1116, 0.5225], ["Sn", "4e", 0.25, 0.5869, 0.8767]], "relaxed_in": "r²SCAN", "before_relaxation": {"source": "a calculated one from the Materials Project", "space_group": "Pmmn", "origin_choice": 2, "cell": {"a": 4.575, "b": 13.63, "c": 10.458}, "sites": [["Pr", "2a", 0.25, 0.25, 0.244], ["Pr", "4e", 0.25, 0.5681, 0.2445], ["Au", "2b", 0.25, 0.75, 0.0373], ["Au", "2b", 0.25, 0.75, 0.445], ["Au", "4e", 0.25, 0.1047, 0.976], ["Au", "4e", 0.25, 0.5853, 0.6223], ["Sn", "2a", 0.25, 0.25, 0.7759], ["Sn", "4e", 0.25, 0.1096, 0.5227], ["Sn", "4e", 0.25, 0.5872, 0.878]]}}, "values": {"formation_energy_eV_per_atom": -0.662, "energy_above_hull_meV_per_atom": 0, "band_gap_eV": 0.0, "states_at_fermi_level_per_eV_per_atom": 0.35, "unenhanced_sommerfeld_coefficient_mJ_per_K2_per_mol_of_atoms": 0.83, "density_g_per_cm3": 11.19, "volume_Å3_per_atom": 23.29, "magnetic_order_without_4f_moments": "none", "formation_energy_with_spin_orbit_eV_per_atom": -0.657, "band_gap_with_spin_orbit_eV": 0.0, "states_at_fermi_level_with_spin_orbit_per_eV_per_atom": 0.36, "dimensions_of_bonding": 3, "is_polar": false, "nearest_neighbours_Å": {"Au–Sn": 2.67, "Au–Au": 2.88, "Pr–Au": 3.28}, "neighbours": {"Pr1": "10 Au at 3.42 to 3.92 Å and 6 Sn (4 at 3.43 and 2 at 3.47 Å)", "Pr2": "7 Au at 3.28 to 3.65 Å and 8 Sn (6 at 3.37 to 3.39 and 2 at 3.80 to 3.87 Å)", "Au1": "4 Sn (2 at 2.78 and 2 at 2.98 Å), 4 Au at 3.04 Å and 4 Pr (2 at 3.30 and 2 at 3.72 Å)", "Au2": "2 Au at 2.88 Å, 6 Sn (4 at 2.97 and 2 at 3.36 Å) and 4 Pr (2 at 3.28 and 2 at 3.92 Å)", "Au3": "4 Sn (2 at 2.75, 1 at 2.80 and 1 at 2.87 Å), 2 Au at 3.04 Å and 4 Pr (2 at 3.31, 1 at 3.42 and 1 at 3.65 Å)", "Au4": "4 Sn (1 at 2.67, 2 at 2.77 and 1 at 2.85 Å), 1 Au at 2.88 Å and 4 Pr (2 at 3.38 and 2 at 3.52 Å)", "Sn1": "6 Au (2 at 2.87, 2 at 2.98 and 2 at 3.36 Å), 2 Sn at 3.31 Å and 4 Pr at 3.37 Å [cuboctahedron]", "Sn2": "5 Au (2 at 2.77, 1 at 2.85 and 2 at 2.97 Å), 1 Sn at 3.31 Å and 4 Pr (2 at 3.39, 1 at 3.47 and 1 at 3.80 Å) [3 more Sn at 3.77 to 3.83 Å]", "Sn3": "5 Au at 2.67 to 2.80 Å and 4 Pr (2 at 3.37 and 2 at 3.43 Å) [1 more Pr at 3.87 Å]"}, "lowest_mixture_of_other_formulas": [{"formula": "PrAuSn", "space_group": "F-43m", "share_of_atoms": 0.482, "formation_energy_eV_per_atom": -0.934, "structure_is_by_analogy": true}, {"formula": "AuSn", "space_group": "P6_3/mmc", "share_of_atoms": 0.286, "formation_energy_eV_per_atom": -0.13, "structure_is_from": "the Materials Project"}, {"formula": "Pr3Au7Sn3", "space_group": "P6_3/m", "share_of_atoms": 0.232, "formation_energy_eV_per_atom": -0.708, "structure_is_by_analogy": true}], "energy_above_that_mixture_meV_per_atom": -10}, "notes_on_the_results": {"notes": ["No lower state came from starting with parallel spins."]}, "run_times": {"relaxation_and_ground_state": ["The learned potential PET-OMat, first guess at the structure, which DFT may not use (28 atoms): 11 s on 4 vCPUs (Intel Xeon).", "Our DFT code, r²SCAN single point (28 atoms, 16 k-points, spin-polarised): 65 s on 4 vCPUs (Intel Xeon).", "Our DFT code, r²SCAN single point, 4 runs (28 atoms): from 12 s (60 k-points, light settings) to 21 s (60 k-points, spin-polarised, light settings) on 16 vCPUs, summing to 69 s.", "Our DFT code, r²SCAN relaxation (28 atoms, 60 k-points, 7 steps): 32 s on 16 vCPUs (AMD EPYC).", "Our DFT code, r²SCAN single point with band energies (28 atoms, 72 k-points, bands at 102 k-points): 96 s on 16 vCPUs (Intel Xeon)."]}}